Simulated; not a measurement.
{"formula": "Y7Ni5In6Ge3", "space_group": "P-6", "property": "electric field gradients and quadrupole couplings", "method": {"name": "r²SCAN", "program": "our DFT code", "known_error": "In our tests on 74 crystals, 83 quadrupole couplings of various elements lay typically 10% from the measured ones, and within 25% four times in five, though small ones can be far off."}, "notes": ["The gradients are for atoms at rest. Vzz is the tensor's principal value of largest size. A coupling is the size of eQVzz/h, for the isotope's tabulated quadrupole moment Q (Stone, IAEA, INDC(NDS)-0833, 2021). A site's number counts its element's sites in the structure's order.", "Spin–orbit coupling is left out, which can move the gradients at and beside In. In our tests it moved some heavy elements' by next to nothing, and Bi's in Bi₂Se₃ by over half."], "caution": "Some of these results are doubtful; see the notes after them.", "values": {"sites": {"Y1": {"Vzz_1e21_V_per_m2": 0.61, "asymmetry": 0.0}, "Y2": {"Vzz_1e21_V_per_m2": 4.48, "asymmetry": 0.55}, "Y3": {"Vzz_1e21_V_per_m2": 5.05, "asymmetry": 0.73}, "Ni1": {"Vzz_1e21_V_per_m2": 2.7, "asymmetry": 0.0, "isotope": "61Ni", "quadrupole_coupling_size_MHz": 10.6, "highest_NQR_line_MHz": 5.28}, "Ni2": {"Vzz_1e21_V_per_m2": 3.01, "asymmetry": 0.0, "isotope": "61Ni", "quadrupole_coupling_size_MHz": 11.8, "highest_NQR_line_MHz": 5.89}, "Ni3": {"Vzz_1e21_V_per_m2": 5.4, "asymmetry": 0.32, "isotope": "61Ni", "quadrupole_coupling_size_MHz": 21.2, "highest_NQR_line_MHz": 10.8}, "In1": {"Vzz_1e21_V_per_m2": -5.39, "asymmetry": 0.45, "Vzz_axis": "along c", "isotope": "115In", "quadrupole_coupling_size_MHz": 101, "highest_NQR_line_MHz": 16.5}, "In2": {"Vzz_1e21_V_per_m2": 10.8, "asymmetry": 0.75, "Vzz_axis": "at right angles to c", "isotope": "115In", "quadrupole_coupling_size_MHz": 202, "highest_NQR_line_MHz": 32.1}, "Ge": {"Vzz_1e21_V_per_m2": 10.7, "asymmetry": 0.14, "isotope": "73Ge", "quadrupole_coupling_size_MHz": 50.6, "highest_NQR_line_MHz": 8.43}}}, "structure": {"cell": {"a": 11.198, "c": 3.995}, "sites": [["Y", "1a", 0, 0, 0], ["Y", "3j", 0.0766, 0.3745, 0], ["Y", "3j", 0.3768, 0.2881, 0], ["Ni", "1c", "1/3", "2/3", 0], ["Ni", "1e", "2/3", "1/3", 0], ["Ni", "3k", 0.2463, 0.0787, 0.5], ["In", "3k", 0.1581, 0.6403, 0.5], ["In", "3k", 0.5129, 0.1592, 0.5], ["Ge", "3k", 0.0733, 0.844, 0.5]], "relaxed_in": "r²SCAN", "starting_structure": "a guess, made by putting other elements into another crystal's structure, and relaxing or resizing it with learned potentials"}, "ground_state": {"method": "r²SCAN", "program": "our DFT code", "energy_above_hull_meV_per_atom": 0, "magnetic_order": "none"}, "notes_on_the_results": {"notes": ["By Löwdin's projections, In1's p orbital along the axis of Vzz holds 0.87 electrons, and the two across it 0.73 each on average; In2's p orbital along the axis of Vzz holds 0.72 electrons, and the two across it 0.87 each on average. These counts move charge from anions to cations, so they compare only between sites with like neighbours, and to about 0.03 electron. In our tests an imbalance of under 0.2 electron followed the gradient poorly.", "The gradient at Ni1, Ni2 and Ni3 is less sure than the known error says. In our repeats of gradients over 0.3 × 10²¹ V/m² that passed our other checks, our DFT code's and VASP's sizes differed by over a quarter at 17 of 48 sites of Ni and 12 of 44 of Ir, against 4% of all others.", "At Y1, Y2, Y3, Ni1, Ni2, Ni3 and Ge, a coarser mesh of k-points may change the gradient by up to a quarter, or by 0.04 × 10²¹ V/m² where it is small."]}, "run_times": {"this_property": ["Our DFT code, r²SCAN single point with electric field gradients, 2 runs (21 atoms): 42 s (325 k-points) and 55 s (576 k-points) on 16 vCPUs (AMD EPYC).", "Our DFT code, r²SCAN single point (21 atoms, 300 k-points): 46 s on 16 vCPUs (AMD EPYC).", "Together these used 38 vCPU-minutes."]}}